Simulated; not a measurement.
{"formula": "Ba3Pt2ZrO9", "space_group": "P6_3/mmc", "property": "band gap under pressure", "method": {"name": "r²SCAN, from cells of slightly less and more volume with the shape and atoms relaxed, at 0 K", "program": "dft", "known_error": "In our tests of r²SCAN on nine mostly stiff crystals without moments, the gap's dE/d ln V was on average 1.0 eV from the measured one and its dE/dP 7 meV per GPa, though a soft crystal's error per GPa can be many times that."}, "notes": ["The slopes leave out spin–orbit coupling, which can change them.", "The remaining notes are on the crystal's structure and ground state.", "In our tests on compounds of Rh, Ir, Pd, Pt or Au with oxygen or a halogen, the gap in r²SCAN was typically 30 to 50% narrower than HSE06's, which may itself be too wide.", "With spin–orbit coupling a gap in r²SCAN is usually too narrow, so it needn't be nearer the real one than the gap without."], "caution": "Some of these results are doubtful; see the notes after them.", "structure": {"cell": {"a": 5.809, "c": 14.701}, "sites": [["Ba", "2b", 0, 0, 0.25], ["Ba", "4f", "1/3", "2/3", 0.0907], ["Pt", "4f", "1/3", "2/3", 0.6575], ["Zr", "2a", 0, 0, 0], ["O", "6h", 0.516, 0.032, 0.25], ["O", "12k", 0.1686, 0.3372, 0.5805]], "relaxed_in": "r²SCAN", "starting_structure": "a guess, made by putting other elements into another crystal's structure, and relaxing or resizing it with learned potentials"}, "values": {"gap_slope_with_pressure_meV_per_GPa": null, "gap_slope_with_log_volume_eV": null, "least_direct_gap_slope_with_log_volume_eV": -1.69, "hydrostatic_bulk_modulus_GPa": 138}, "ground_state": {"method": "r²SCAN", "program": "dft", "energy_above_hull_meV_per_atom": 0, "band_gap_eV": 2.38, "band_gap_with_spin_orbit_eV": 2.22, "magnetic_order": "none"}, "notes_on_the_results": {"notes": ["With 2% less and more volume (steps of 0.02 in ln V), and the shape and atoms relaxed, the pressure changes by +2.90 and −2.61 GPa, which is a bulk modulus of 138 GPa. Each 1% of volume changes a by 0.36% and c by 0.28%.", "The r²SCAN gap changes by +45 meV when squeezed and by −66 meV when stretched. Those make no single slope, as the bottom of the conduction bands moves to another k-point when squeezed. The squeezed side alone gives a dE/d ln V of −2.27 eV and the stretched side −3.32, and neither counts as a result.", "The least direct gap changes by +35 meV when squeezed and by −32 meV when stretched, so its dE/d ln V is −1.69 eV and its dE/dP is 12.2 meV per GPa.", "Its elastic constants didn't settle whether the structure is mechanically stable, and these results are for it with its symmetry kept.", "The remaining notes are on the crystal's structure and ground state.", "The ground state's band edges weren't searched for again with spin–orbit coupling, so its gap with that may be too wide."]}, "run_times": {"this_property": ["r²SCAN relaxation in a fixed cell, 5 runs (30 atoms, 147 k-points): from 15 s (1 step) to 28 s (4 steps) on 16 vCPUs (AMD EPYC), summing to 1.8 min.", "r²SCAN single point with band energies, 3 runs (30 atoms, 32 k-points): from 8 s (bands at 21 k-points) to 10 s (bands at 22 k-points) on 16 vCPUs (AMD EPYC), summing to 26 s.", "Together these used 35 vCPU-minutes."]}}